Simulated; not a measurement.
{"formula": "Ca3Ir4Ge13", "space_group": "Pm-3n", "property": "electric field gradients and quadrupole couplings", "method": {"name": "r²SCAN", "program": "dft", "known_error": "These runs use's own PAW data, which differ from the ground state's."}, "notes": ["The gradients are for atoms at rest. Vzz is the tensor's principal value of largest size. A coupling is the size of eQVzz/h, for the isotope's tabulated quadrupole moment Q (Stone, IAEA, INDC(NDS)-0833, 2021). A site's number counts its element's sites in the structure's order.", "Spin–orbit coupling is left out, which can move the gradients at and beside Ir. In our tests it moved some heavy elements' by next to nothing, and Bi's in Bi₂Se₃ by over half."], "structure": {"cell": {"a": 9.043}, "sites": [["Ca", "6c", 0.25, 0, 0.5], ["Ir", "8e", 0.25, 0.25, 0.25], ["Ge", "2a", 0, 0, 0], ["Ge", "24k", 0, 0.1418, 0.2948]], "relaxed_in": "r²SCAN", "starting_structure": "a calculated one from the Materials Project"}, "values": {"sites": {"Ca": {"Vzz_1e21_V_per_m2": 2.86, "asymmetry": 0.0, "isotope": "43Ca", "quadrupole_coupling_size_MHz": 2.82, "highest_NQR_line_MHz": 0.605}, "Ir": {"Vzz_1e21_V_per_m2": 8.86, "asymmetry": 0.0, "Vzz_axis": "along ⟨111⟩", "isotope": "191Ir", "quadrupole_coupling_size_MHz": 175, "highest_NQR_line_MHz": 87.4}, "Ge1": {"Vzz_1e21_V_per_m2": 0.0}, "Ge2": {"Vzz_1e21_V_per_m2": 18.0, "asymmetry": 0.58, "isotope": "73Ge", "quadrupole_coupling_size_MHz": 85.3, "highest_NQR_line_MHz": 13.8}}}, "ground_state": {"method": "r²SCAN", "program": "dft", "energy_above_hull_meV_per_atom": 35, "magnetic_order": "none"}, "notes_on_the_results": {"notes": ["Among the atoms of Ir, Vzz lies along 4 different directions.", "By Löwdin's projections in the DFT code, Ir's d orbitals hold 8.07 electrons, and dxy + dx²−y² − (dxz + dyz)/2 − dz² is +0.20, with z along the axis of Vzz. These counts move charge from anions to cations, so they compare only between sites with like neighbours, and to about 0.03 electron. A positive imbalance makes Vzz more positive, but uneven p orbitals, which aren't counted, often outweigh it.", "The gradient at Ir is less sure than the known error says.", "At Ca and Ge2, a coarser mesh of k-points may change the gradient by up to a quarter, or by 0.04 × 10²¹ V/m² where it is small."]}, "run_times": {"this_property": ["r²SCAN single point with electric field gradients (40 atoms, 128 k-points): 3.4 min on 4 vCPUs (Intel Xeon).", "r²SCAN single point with electric field gradients on a coarser k-mesh as a check (40 atoms, 5×5×5 k-mesh): 1.7 min on 4 vCPUs (Intel Xeon).", "r²SCAN single point (40 atoms, 128 k-points): 40 s on 16 vCPUs (AMD EPYC).", "Together these used 31 vCPU-minutes."]}}